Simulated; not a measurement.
{"title": "On NiCl₂(10-14), one Ni atom takes 1 CF₃COO in exchange for the surface's halide", "sort": "ligand exchange", "process": "A model of a step in thermal atomic layer etching. Materials and reagents are varied systematically, so this pair needn't be a known or workable etch.", "surface": "NiCl₂(10-14). The reacting atom is one of the top Ni atoms, chosen for its low coordination. It starts with 5 Cl as neighbours, of which no Cl is terminal.", "notation": "Each energy is that of its equation's right side less the left, so it's negative where energy is released. What isn't in square brackets is a gas.", "series": [{"series": "On chlorides, heavier halides and chlorinated surfaces, a metal atom takes 1 CF₃COO in exchange for the surface's halide", "what_changes": "the surface", "here": "NiCl₂(10-14)"}, {"series": "On the (10-14) face of a dichloride of the CdCl₂ type, a metal atom takes 1 CF₃COO in exchange for the surface's halide", "what_changes": "the compound", "here": "NiCl₂"}, {"series": "On NiCl₂(10-14), one Ni atom takes 1 of an anionic ligand in exchange for the surface's halide", "what_changes": "the ligand", "here": "CF₃COO"}, {"series": "On NiCl₂(10-14), one Ni atom takes one CF₃COO after another", "what_changes": "their number", "here": 1}], "method": {"slab": "The slab was cut from the crystal, at r²SCAN+rVV10's lattice, as a stoichiometric and nonpolar one whose ending the learned potential PET-MAD chose. Both its sides were relaxed in r²SCAN+rVV10 before its lowest atoms were held. Its ions start in high spin, all parallel. The searches for lower electronic states keep that order, and no Hubbard U is used. For this record DFT relaxed all but the 18 held atoms of the slab's 72 (Ni₂₄Cl₄₈), in a periodic cell of 12.48 by 12.48 Å at 112° (1.44 nm²) that is 27.5 Å high.", "dft": "Plane-wave PAW DFT in our DFT code, with a cutoff of 570 eV (around which the plane waves fade out), the Γ point alone, Gaussian smearing of 0.02 eV and a dipole correction. Each gas is one molecule in a box, at the same cutoff. Structures were converged on r²SCAN+rVV10's own forces, to 0.03 eV/Å unless a doubt says otherwise, by our optimiser, in which a learned potential only chooses the next point. Each energy is then a single point with a search for lower electronic states, magnetic ones included. The values in HSE06-D3(BJ), rev-vdW-DF2, RPBE and ωB97M-V are such single points on r²SCAN+rVV10's structures, and not those methods' own minima or saddles. RPBE has no dispersion term, so can put a state that dispersion binds, as it does a large adsorbed molecule, far too high.", "search": "Each changed surface was searched with the potential PET-MAD-S 1.6, learned from r²SCAN without spin, with D3(BJ) added, in 144 to 480 relaxations from random starts, short hot dynamics, ligands placed anew and hops of anions. That potential was shown Mg in place of Ni, and Zn for the reacting atom. The lowest forms were then annealed and ranked again by a second learned potential, for further starts. Only forms in which every ligand is whole and bonded to the reacting atom, and no other metal atom has moved by over 1.6 Å, were counted. Those counts include a deeper search, from new starts and with more moves of anions, for the surface without its Ni atom and 2 Cl. The vacancy was also searched without the limit on moves, which gained 0.1 eV at most. Molecules' shapes and spins were searched with the learned potential OrbMol-v2. DFT relaxed the lowest one or few of each, and its own lowest is given. A lower form may exist.", "crystal": "The bulk crystal is NiCl₂ in the space group R-3m, relaxed in r²SCAN+rVV10, with a 7×7×7 mesh of k-points. It starts as a ferromagnet, and its largest moment in μB ends at 1.7 in HSE06-D3(BJ), 1.5 in RPBE, 1.4 in rev-vdW-DF2, 1.6 in r²SCAN+rVV10 and 1.7 in ωB97M-V."}, "known_errors": ["This sort missed our check against the temperatures at which chlorosilanes and TiCl₄ begin to etch fluoride powders, which tests only an order. Over 17 cases, the energy of an atom's whole removal from one flat face in r²SCAN+rVV10 put 28 of 38 like pairs (74%) in the measured order, where the mark was 75% and chance gives 50%. Those cases rest on seven slabs, and no other ligand or sort of surface was tested.", "A search with twice the effort and another seed led DFT to a form of one of the changed surfaces over 0.1 eV lower in 11 of 46 repeated cases (by up to 1.33 eV). Those repeats were made without any deeper search. On halides, slabs with 1.5 to 2.1 times the atoms changed 12 cases' energies by 0.076 eV on average (2.1% of their mean size), and by at most 0.22. VASP, on the same structures and where it found the same total moments, changed 26 cases' energies by 0.035 eV on average (1.3% of their mean size), and by at most 0.18. A finer k-mesh changed 24 cases' energies by 0.007 eV on average (0.2% of their mean size), and by at most 0.08.", "With two or more ligands on the atom, one search alone can miss a far lower form. ", "Molecules and crystals passed our check of the changes between like cases, against measured or tabulated enthalpies, which include the vibrations that these energies lack. r²SCAN+rVV10's mean errors, with their shares of the enthalpies' mean size, were 0.17 eV (5%) for 19 sublimations of halides, 0.10 eV (9%) for 13 gaseous dimers and adducts, 0.31 eV (33%) for 9 gas reactions that each exchange two to four F for Cl (half of it from InF₃ alone) and 0.33 eV (35%) for 4 reactions that form gaseous acetylacetonates. In the first two groups its values mostly lie above the enthalpies. On r²SCAN+rVV10's structures the four shares were 4, 8, 50 and 52% in HSE06-D3(BJ); 11, 10, 39 and 46% in rev-vdW-DF2; 43, 42, 41 and 53% in RPBE; 4, 5, 35 and 24% in ωB97M-V.", "Energies are electronic ones, extrapolated to no smearing, with no zero-point, thermal or entropy terms and no spin–orbit coupling. They hold for this slab and coverage, and the slab's size wasn't varied for this case.", "These are differences between minima. No barrier was calculated, nor any decomposition of the ligands, and each gas is the one written molecule, though some would condense or form larger ones."], "values": [{"quantity": "energy to take up the last ligand from its acid", "definition": "[the starting surface] + CF₃COOH → [the surface with 1 CF₃COO on its Ni atom and 1 Cl fewer] + HCl", "eV": {"r²SCAN+rVV10": 0.26, "HSE06-D3(BJ)": 0.48, "rev-vdW-DF2": 0.45, "ωB97M-V": 0.26}}, {"quantity": "energy for the atom to leave with its ligands", "definition": "[the surface with 1 CF₃COO on its Ni atom and 1 Cl fewer] → [the surface without its Ni atom and 2 Cl] + NiCl(CF₃COO)", "eV": {"r²SCAN+rVV10": 3.42, "HSE06-D3(BJ)": 3.11, "rev-vdW-DF2": 2.76, "RPBE": 1.11, "ωB97M-V": 3.43}, "agreement": "The 4 methods with dispersion agree on the sign, and span 0.67 eV, or 20% of r²SCAN+rVV10's value. RPBE, without dispersion, has the same sign as r²SCAN+rVV10."}, {"quantity": "energy for the atom to leave as its plain halide", "definition": "[the starting surface] → [the surface without its Ni atom and 2 Cl] + NiCl₂", "eV": {"r²SCAN+rVV10": 3.42, "HSE06-D3(BJ)": 3.31, "rev-vdW-DF2": 2.75, "RPBE": 1.39, "ωB97M-V": 3.47}, "agreement": "The 4 methods with dispersion agree on the sign, and span 0.72 eV, or 21% of r²SCAN+rVV10's value. RPBE, without dispersion, has the same sign as r²SCAN+rVV10."}, {"quantity": "energy of the whole removal from this site", "definition": "[the starting surface] + CF₃COOH → [the surface without its Ni atom and 2 Cl] + NiCl(CF₃COO) + HCl", "eV": {"r²SCAN+rVV10": 3.68, "HSE06-D3(BJ)": 3.59, "rev-vdW-DF2": 3.2, "RPBE": 1.89, "ωB97M-V": 3.69}, "agreement": "The 4 methods with dispersion agree on the sign, and span 0.49 eV, or 13% of r²SCAN+rVV10's value. RPBE, without dispersion, has the same sign as r²SCAN+rVV10."}, {"quantity": "energy of the whole removal from the bulk crystal", "definition": "[one Ni atom's share of the bulk crystal] + CF₃COOH → NiCl(CF₃COO) + HCl", "eV": {"r²SCAN+rVV10": 2.87, "HSE06-D3(BJ)": 2.85, "rev-vdW-DF2": 2.48, "RPBE": 1.39, "ωB97M-V": 2.85}, "agreement": "The 4 methods with dispersion agree on the sign, and span 0.39 eV, or 14% of r²SCAN+rVV10's value. RPBE, without dispersion, has the same sign as r²SCAN+rVV10."}], "states": {"about": "All of these are r²SCAN+rVV10's, unless a key names another method. An atom's number is its place in the cell, and a bonded neighbour is any atom within about 1.3 times the sum of the covalent radii. Atoms' moments are Hirshfeld's. A slab's gap and edges are those of the whole thin slab at its k-points, surface states and underside included, so they aren't the material's own. Where a molecule has no bound empty level, its LUMO is a state of its box. The dipole is the whole cell's, and is positive where its positive end is on top. Numbers differ from state to state. Positions are those of the reacting atom, its ligands and their bonded neighbours, or of the atoms around a vacancy, with the vacuum along +z.", "each": [{"state": "the starting surface", "formula": "Ni₂₄Cl₄₈", "bonded_neighbours_Å": {"Ni23": "Cl61 2.30, Cl66 2.30, Cl48 2.32, Cl58 2.41, Cl57 2.41"}, "bonds_that_tie_it_to_the_surface_Å": {"Ni23": [2.3, 2.3, 2.32, 2.41, 2.41]}, "bader_charges_e": {"Ni23": 1.11}, "moments_muB": {"cell": 48.0, "Ni23": 1.62, "sizes on the other Ni": "1.59 to 1.62"}, "gap_eV": {"r²SCAN+rVV10": 1.77, "HSE06-D3(BJ)": 3.66}, "band_edges_from_the_vacuum_eV": {"r²SCAN+rVV10": {"highest_filled": -6.74, "lowest_empty": -4.97}, "HSE06-D3(BJ)": {"highest_filled": -7.54, "lowest_empty": -3.88}}, "dipole_e_Å": 0.0, "positions_Å": "Ni23 9.66 1.98 13.49; Cl48 9.74 2.10 11.17; Cl57 9.17 4.34 13.56; Cl58 12.03 2.41 13.56; Cl61 10.26 -0.20 13.86; Cl66 7.41 1.73 13.87"}, {"state": "the surface with 1 CF₃COO on its Ni atom and 1 Cl fewer", "formula": "Ni₂₄C₂O₂Cl₄₇F₃", "other_starts_relaxed_by_dft_lie_higher_by_eV": [0.0, 0.01, 0.14], "bonded_neighbours_Å": {"Ni23": "O78 2.06, Cl65 2.33, Cl48 2.36, Cl57 2.37, Cl58 2.47"}, "bonds_that_tie_it_to_the_surface_Å": {"Ni23": [2.33, 2.36, 2.37, 2.47]}, "ligands'_bonds_to_metal_atoms_Å": ["CF₃COO: O72–Ni23 2.26, O72–Ni24 2.08, O78–Ni23 2.06"], "rise_from_its_starting_place_Å": 0.09, "bader_charges_e": {"Ni23": 1.18, "O72": -1.22, "O78": -1.17, "sum over the ligands": -0.7}, "moments_muB": {"cell": 48.0, "Ni23": 1.63, "sizes on the other Ni": "1.59 to 1.63"}, "gap_eV": {"r²SCAN+rVV10": 1.74, "HSE06-D3(BJ)": 3.62}, "band_edges_from_the_vacuum_eV": {"r²SCAN+rVV10": {"highest_filled": -6.8, "lowest_empty": -5.06}, "HSE06-D3(BJ)": {"highest_filled": -7.62, "lowest_empty": -4.0}}, "dipole_e_Å": -0.04, "positions_Å": "Ni23 9.66 2.05 13.57; Ni24 12.61 0.09 13.55; Cl48 9.75 2.10 11.22; Cl57 9.13 4.36 13.58; Cl58 12.10 2.45 13.55; Cl65 7.36 1.67 13.67; O72 10.59 0.04 14.06; C73 10.42 0.44 15.26; C74 11.13 -0.35 16.36; F75 12.47 -0.13 16.16; F76 10.91 -1.66 16.27; F77 10.82 0.06 17.58; O78 9.82 1.49 15.54"}, {"state": "CF₃COOH", "formula": "C₂HO₂F₃", "bonded_neighbours_Å": {"H1": "O2 0.97"}, "bader_charges_e": {"H1": 0.61, "O8": -1.18}}, {"state": "HCl", "formula": "HCl", "bonded_neighbours_Å": {"H1": "Cl2 1.28"}, "bader_charges_e": {"H1": 0.29, "Cl2": -0.29}}, {"state": "the surface without its Ni atom and 2 Cl", "formula": "Ni₂₃Cl₄₆", "other_starts_relaxed_by_dft_lie_higher_by_eV": [0.0, 1.11], "bonded_neighbours_Å": {"Cl47": "Ni19 2.32, Ni16 2.32", "Cl57": "Ni23 2.20, Ni19 2.41", "Cl56": "Ni22 2.20, Ni16 2.41", "Ni23": "Cl57 2.20, Cl59 2.24, Cl60 2.29, Cl58 2.30", "Ni22": "Cl56 2.20, Cl63 2.24, Cl54 2.29, Cl45 2.29", "Cl59": "Ni23 2.24, Ni17 2.34", "Ni21": "Cl52 2.36, Cl53 2.37, Cl55 2.38, Cl58 2.40, Cl33 2.40, Cl60 2.44", "Ni17": "Cl61 2.29, Cl33 2.32, Cl59 2.34, Cl48 2.39, Cl60 2.41"}, "moments_muB": {"cell": 46.0, "sizes on the other Ni": "1.59 to 1.64"}, "gap_eV": {"r²SCAN+rVV10": 1.41, "HSE06-D3(BJ)": 3.27}, "dipole_e_Å": 0.2, "positions_Å": "Ni17 15.47 -1.84 13.50; Ni21 15.00 0.59 11.11; Ni22 6.77 4.25 13.47; Ni23 12.85 0.17 13.47; Cl47 9.73 2.09 11.12; Cl56 8.97 4.28 13.61; Cl57 12.05 2.21 13.61; Cl59 13.18 -2.00 13.97"}, {"state": "NiCl(CF₃COO)", "formula": "NiC₂O₂ClF₃", "other_starts_relaxed_by_dft_lie_higher_by_eV": [0.22], "bonded_neighbours_Å": {"Ni1": "O9 1.97, O3 2.00, Cl2 2.05, C4 2.29"}, "bader_charges_e": {"Ni1": 1.14, "Cl2": -0.51, "O3": -1.17, "O9": -1.17}, "moments_muB": {"molecule": 2.0, "Ni1": 1.62, "Cl2": 0.2}, "homo_lumo_gap_eV": {"r²SCAN+rVV10": 1.92, "HSE06-D3(BJ)": 3.95}, "positions_Å": "Ni1 9.63 10.08 8.40; Cl2 10.18 11.90 9.17; O3 9.05 8.29 9.11; C4 8.41 8.17 8.03; C5 7.60 6.90 7.74; F6 7.49 6.14 8.81; F7 8.23 6.20 6.78; F8 6.38 7.22 7.30; O9 8.44 9.09 7.17"}, {"state": "NiCl₂", "formula": "NiCl₂", "bonded_neighbours_Å": {"Ni1": "Cl3 2.04, Cl2 2.04"}, "bader_charges_e": {"Ni1": 0.99, "Cl3": -0.49}, "moments_muB": {"molecule": 2.0, "Ni1": 1.55, "Cl2": 0.22, "Cl3": 0.22}}]}, "run_times": ["r²SCAN+rVV10 relaxation in our DFT code, with the learned potential PET-MAD choosing the steps, 11 runs (69 to 78 atoms): 149 to 405 s each on 16 vCPUs (AMD EPYC).", "r²SCAN+rVV10 single point in our DFT code, with a search for lower electronic states, 11 runs (69 to 78 atoms): 85 to 308 s each on 16 vCPUs (AMD EPYC, Intel Xeon).", "search for low forms with the learned potential PET-MAD and D3(BJ), 3 runs (69 to 78 atoms): 521 to 751 s each on 16 vCPUs (AMD EPYC, Intel Xeon).", "search for low forms with the learned potential PET-MAD and D3(BJ), 3 runs (69 to 72 atoms): 618 to 865 s each on 32 vCPUs (AMD EPYC, Intel Xeon).", "rev-vdW-DF2 single point in our DFT code, with a search for lower electronic states, 4 runs (69 to 78 atoms): 80 to 146 s each on 16 vCPUs (AMD EPYC, Intel Xeon).", "RPBE single point in our DFT code, with a search for lower electronic states, 4 runs (69 to 78 atoms): 42 to 64 s each on 16 vCPUs (AMD EPYC).", "HSE06-D3(BJ) single point in our DFT code, with a search for lower electronic states, 3 runs (69 to 72 atoms): 21 to 25 s each on one H200.", "ωB97M-V single point in our DFT code, with a search for lower electronic states, 3 runs (69 to 72 atoms): 49 to 63 s each on one H200.", "anneals by molecular dynamics, and relaxations with a learned potential, and not DFT, 3 runs (69 to 78 atoms): 30 to 121 s each on one shared H100.", "HSE06-D3(BJ) single point in our DFT code, with a search for lower electronic states (78 atoms): 480 s on 16 vCPUs (AMD EPYC).", "ωB97M-V single point in our DFT code, with a search for lower electronic states (78 atoms): 2,115 s on 16 vCPUs (Intel Xeon).", "search for a molecule's low forms with the learned potential OrbMol-v2, 4 runs (2 to 9 atoms): 9 to 24 s each on 8 vCPUs (AMD EPYC).", "r²SCAN+rVV10 relaxation of a molecule in our DFT code, with the learned potential OrbMol-v2 choosing the steps, 5 runs (2 to 9 atoms): 13 to 580 s each on 16 vCPUs (AMD EPYC, Intel Xeon).", "r²SCAN+rVV10 single point of a molecule in our DFT code, with a search for lower electronic states, 4 runs (2 to 9 atoms): 37 to 491 s each on 8 vCPUs (AMD EPYC, Intel Xeon).", "rev-vdW-DF2 single point of a molecule in our DFT code, with a search for lower electronic states, 3 runs (2 to 8 atoms): 21 to 54 s each on 8 vCPUs (AMD EPYC).", "RPBE single point of a molecule in our DFT code, with a search for lower electronic states, 3 runs (2 to 8 atoms): 9 to 25 s each on 8 vCPUs (AMD EPYC).", "HSE06-D3(BJ) single point of a molecule in our DFT code, with a search for lower electronic states, 2 runs (3 to 8 atoms): 13 to 15 s each on one H200.", "ωB97M-V single point of a molecule in our DFT code, with a search for lower electronic states, 2 runs (3 to 8 atoms): 19 to 22 s each on one H200.", "HSE06-D3(BJ) single point of a molecule in our DFT code, with a search for lower electronic states (2 atoms): 17 s on 8 vCPUs (AMD EPYC).", "ωB97M-V single point of a molecule in our DFT code, with a search for lower electronic states (2 atoms): 60 s on 8 vCPUs (AMD EPYC).", "r²SCAN+rVV10 single point of a molecule in our DFT code, with a search for lower electronic states (9 atoms): 186 s on 16 vCPUs (Intel Xeon).", "rev-vdW-DF2 single point of a molecule in our DFT code, with a search for lower electronic states (9 atoms): 36 s on 16 vCPUs (AMD EPYC).", "RPBE single point of a molecule in our DFT code, with a search for lower electronic states (9 atoms): 64 s on 16 vCPUs (Intel Xeon).", "HSE06-D3(BJ) single point of a molecule in our DFT code, with a search for lower electronic states (9 atoms): 86 s on 16 vCPUs (AMD EPYC).", "ωB97M-V single point of a molecule in our DFT code, with a search for lower electronic states (9 atoms): 417 s on 16 vCPUs (Intel Xeon).", "r²SCAN+rVV10 single point of the bulk crystal in our DFT code, with a search for lower electronic states (3 atoms): 4 s on 16 vCPUs (AMD EPYC).", "rev-vdW-DF2 single point of the bulk crystal in our DFT code, with a search for lower electronic states (3 atoms): 5 s on 16 vCPUs (AMD EPYC).", "RPBE single point of the bulk crystal in our DFT code, with a search for lower electronic states (3 atoms): 4 s on 16 vCPUs (AMD EPYC).", "HSE06-D3(BJ) single point of the bulk crystal in our DFT code, with a search for lower electronic states (3 atoms): 46 s on 16 vCPUs (AMD EPYC).", "ωB97M-V single point of the bulk crystal in our DFT code, with a search for lower electronic states (3 atoms): 14 s on one H200."]}